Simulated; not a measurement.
{"formula": "Fr2NaAlH6", "space_group": "Fm-3m", "property": "electric field gradients and quadrupole couplings", "method": {"name": "r²SCAN", "program": "dft", "known_error": "In our tests on 74 crystals, 83 quadrupole couplings of various elements lay typically 10% from the measured ones, and within 25% four times in five, though small ones can be far off."}, "notes": ["The gradients are for atoms at rest. Vzz is the tensor's principal value of largest size. A coupling is the size of eQVzz/h, for the isotope's tabulated quadrupole moment Q (Stone, IAEA, INDC(NDS)-0833, 2021).", "Our tests had no ²H.", "The values leave out spin–orbit coupling.", "The remaining notes are on the crystal's structure and ground state.", "Nearly all the compounds of Fr from which the hull is built are copies of like elements' compounds, so a missing competing phase is likelier than usual.", "The gap in r²SCAN is typically 20 to 30% too narrow, by our tests."], "values": {"sites": {"Fr": {"Vzz_1e21_V_per_m2": 0.0}, "Na": {"Vzz_1e21_V_per_m2": 0.0}, "Al": {"Vzz_1e21_V_per_m2": 0.0}, "H": {"Vzz_1e21_V_per_m2": 0.52, "asymmetry": 0.0, "Vzz_axis": "along ⟨100⟩ (towards a neighbouring Al)", "isotope": "2H", "quadrupole_coupling_size_MHz": 0.036, "highest_NQR_line_MHz": 0.027}}}, "structure": {"cell": {"a": 8.753}, "sites": [["Fr", "8c", 0.25, 0.25, 0.25], ["Na", "4a", 0, 0, 0], ["Al", "4b", 0.5, 0.5, 0.5], ["H", "24e", 0.2948, 0, 0]], "relaxed_in": "r²SCAN", "starting_structure": "a guess, made by putting other elements into another crystal's structure, with its cell estimated from like compounds, by learned potentials and a fit to DFT's volumes"}, "ground_state": {"method": "r²SCAN", "program": "dft", "energy_above_hull_meV_per_atom": 9, "magnetic_order": "none"}, "notes_on_the_results": {"notes": ["Among the atoms of H, Vzz lies along 3 different directions."]}, "run_times": {"this_property": ["r²SCAN single point with electric field gradients (10 atoms, 6×6×6 k-mesh): 8 s on 4 vCPUs (Intel Xeon)."]}}